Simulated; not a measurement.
{"formula": "Cs5Au3F", "space_group": "I4/mcm", "property": "plasma frequency and Fermi velocity", "method": {"name": "r²SCAN", "program": "The DFT code and BoltzTraP2 26.3.1", "known_error": "In our tests on 28 metals, its plasma frequencies missed the measured ones by 13% in the median and were mostly too high, most of all in the magnets Fe and FeSn, at 1.7 and 2.6 times the measured."}, "notes": ["BoltzTraP2 interpolated the bands from 520 irreducible k-points. The sums over the Fermi surface are at 300 K, without spin–orbit coupling. The plasma frequency is Drude's, unscreened. All electrons are taken to have one mean free path λ, which isn't calculated. Correlations that make electrons heavier are left out."], "structure": {"cell": {"a": 9.215, "c": 17.484}, "sites": [["Cs", "4c", 0, 0, 0], ["Cs", "16l", 0.1657, 0.6657, 0.1487], ["Au", "4a", 0, 0, 0.25], ["Au", "8h", 0.389, 0.889, 0], ["F", "4b", 0, 0.5, 0.25]], "relaxed_in": "r²SCAN", "starting_structure": "a calculated one from the Alexandria database"}, "values": {"plasma_frequency_eV": 1.26, "rms_fermi_velocity_1e5_m_per_s": 2.12, "resistivity_times_mean_free_path_1e-16_ohm_m2": 70.1, "lowest_plasma_frequency_eV": 1.22, "highest_plasma_frequency_eV": 1.28, "resistivity_times_mean_free_path_along_best_axis_1e-16_ohm_m2": 66.9, "resistivity_times_mean_free_path_along_worst_axis_1e-16_ohm_m2": 77.3}, "ground_state": {"method": "r²SCAN", "program": "dft", "energy_above_hull_meV_per_atom": 26, "magnetic_order": "none"}, "notes_on_the_results": {"notes": ["The plasma frequency is 1.28 eV in the ab plane and 1.22 along c, with a root mean square of 1.26. On their own k-mesh, these sums have 0.55 states per eV and atom at the Fermi level.", "The resistivity times λ is 66.9 × 10⁻¹⁶ Ω m² in the ab plane and 77.3 along c, with a harmonic mean of 70.1."]}, "run_times": {"this_property": ["r²SCAN single point with band energies, 9 runs (18 atoms, 75 k-points): from 9 s (bands at 38 k-points) to 3.7 min (bands at 320 k-points) on 16 vCPUs, summing to 12 min.", "BoltzTraP2, band interpolation and Boltzmann transport, 5 runs (18 atoms, 5 bands): from 2 s (18 irreducible k-points) to 4 s (520 irreducible k-points) on 4 vCPUs (AMD EPYC), summing to 12 s.", "Together these used 3.1 vCPU-hours."]}}